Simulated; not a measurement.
{"formula": "CsBr", "space_group": "Pm-3m", "property": "sound speeds, the Debye temperature, and rough estimates of the thermal conductivity", "method": {"name": "Christoffel's equation for sound, starting from the crystal as relaxed in PBEsol", "program": "dft", "run_in": "PBEsol", "by_quantity": ["Debye temperature, longitudinal speed of sound, transverse speed of sound: PBEsol, from the elastic constants"], "in_general": "The elastic constants, from strained cells in the ground state's own method, give the speeds and the Debye temperature. Cahill's model gives the conductivity of a glass, and Slack's formula a rough one for the crystal, with no scattering calculated and the anharmonicity guessed from Poisson's ratio. In our test on 51 measured crystals, with r²SCAN's elastic constants, Slack's was typically off by a factor of 2.6, either way. The ground state's own program gives the stresses. Our own scripts fit the elastic constants to them, and apply the published formulas."}, "structure": {"cell": {"a": 4.242}, "sites": [["Cs", "1a", 0, 0, 0], ["Br", "1b", 0.5, 0.5, 0.5]], "relaxed_in": "PBEsol", "starting_structure": "a measured one from the Crystallography Open Database"}, "values": {"longitudinal_sound_speed_of_a_polycrystal_in_km/s": 2.48, "shear_sound_speed_of_a_polycrystal_in_km/s": 1.43, "Debye_mean_of_the_sound_speeds_in_km/s": 1.59, "highest_sound_speed_in_any_direction_in_km/s": 2.59, "lowest_sound_speed_in_any_direction_in_km/s": 1.34, "acoustic_impedance_of_a_polycrystal_in_MRayl": 11.5, "Debye_temperature_from_the_elastic_constants_in_K": 140, "least_lattice_thermal_conductivity_at_300_K_by_Cahill's_model_in_W/(m_K)": 0.26, "lattice_thermal_conductivity_at_300_K_by_Slack's_formula_in_W/(m_K)": 2.9}, "notes_on_the_results": {"notes": ["Sound, from the elastic constants by the DFT code's PBEsol: in a polycrystal 2.48 km/s lengthwise and 1.43 in shear, from a bulk modulus of 15.9 GPa, a shear modulus of 9.5 GPa and a density of 4.63 g/cm³. Its acoustic impedance is 11.5 MRayl.", "The three waves' speeds in km/s are 2.59, 1.34 and 1.34 along a. Over all directions they range from 1.34 to 2.59.", "Debye temperature: 140 K, from a mean speed of 1.59 km/s, which is over the single crystal's directions and weights the slowest waves most.", "Cahill's model gives 0.26 W/(m K) at 300 K for the conductivity that its lattice would have as a glass, which is roughly the least that it could have.", "Slack's formula gives 2.9 W/(m K) at 300 K, for 2 atoms in the primitive cell and a Grüneisen parameter of 1.50, which is only guessed from Poisson's ratio, 0.25. No scattering of phonons was calculated."]}, "run_times": {"this_calculation": ["PBEsol relaxation in a fixed cell for the elastic constants, 2 runs (2 atoms, 256 k-points, 1 step): 1 to 2 s each on 4 vCPUs (Intel Xeon)."]}}